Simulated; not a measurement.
{"formula": "MgCd3O4", "space_group": "Cmmm", "property": "electric field gradients and quadrupole couplings", "method": {"name": "r²SCAN", "program": "dft", "known_error": "In our tests on 74 crystals, 83 quadrupole couplings of various elements lay typically 10% from the measured ones, and within 25% four times in five, though small ones can be far off."}, "notes": ["The gradients are for atoms at rest. Vzz is the tensor's principal value of largest size. A coupling is the size of eQVzz/h, for the isotope's tabulated quadrupole moment Q (Stone, IAEA, INDC(NDS)-0833, 2021). A site's number counts its element's sites in the structure's order.", "The remaining notes are on the crystal's structure and ground state.", "The gap of an oxide of Zn, Cd, In or tetravalent Sn in r²SCAN is often half the real one."], "caution": "Some of these results are doubtful; see the notes after them.", "values": {"sites": {"Mg": {"Vzz_1e21_V_per_m2": 0.41, "asymmetry": 0.6, "Vzz_axis": "along a", "isotope": "25Mg", "quadrupole_coupling_size_MHz": 1.96, "highest_NQR_line_MHz": 0.555}, "Cd1": {"Vzz_1e21_V_per_m2": -2.55, "asymmetry": 0.5}, "Cd2": {"Vzz_1e21_V_per_m2": -2.96, "asymmetry": 0.97}, "O1": {"Vzz_1e21_V_per_m2": -0.5, "asymmetry": 0.33, "isotope": "17O", "quadrupole_coupling_size_MHz": 0.311, "highest_NQR_line_MHz": 0.091}, "O2": {"Vzz_1e21_V_per_m2": -0.67, "asymmetry": 0.49, "isotope": "17O", "quadrupole_coupling_size_MHz": 0.417, "highest_NQR_line_MHz": 0.12}}}, "structure": {"cell": {"a": 6.524, "b": 9.219, "c": 3.245}, "sites": [["Mg", "2a", 0, 0, 0], ["Cd", "2b", 0.5, 0, 0], ["Cd", "4f", 0.25, 0.25, 0.5], ["O", "4h", 0.2318, 0, 0.5], ["O", "4i", 0, 0.237, 0]], "relaxed_in": "r²SCAN", "starting_structure": "a guess, made by putting other elements into another crystal's structure, and relaxing or resizing it with learned potentials"}, "ground_state": {"method": "r²SCAN", "program": "dft", "energy_above_hull_meV_per_atom": 61, "magnetic_order": "none"}, "notes_on_the_results": {"notes": ["Where the asymmetry is near 1, Vzz's sign and axis say little.", "The remaining notes are on the crystal's structure and ground state.", "Learned potentials relaxed some other structures of this formula and put them higher, and DFT didn't calculate them, so one may still be lower."]}, "run_times": {"this_property": ["r²SCAN single point with electric field gradients (8 atoms, 384 k-points): 6 s on 4 vCPUs (AMD EPYC)."]}}